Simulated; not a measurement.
{"material": "MoSe₂ on phosphorene", "family": "stacked monolayers of unlike semiconductors", "design": {"first": "phosphorene", "second": "MoSe2"}, "what": "The band offsets of one monolayer on another. The barrier for an electron is the second sheet's conduction edge less the first's, and for a hole the first's valence edge less the second's. Where a sheet's two faces are of different elements, the one named last faces the other sheet. A polar sheet's free structure may be given either way up. No sheet's stability was tested. Structures are Cartesian, in Å.", "method": "Each free sheet is relaxed in r²SCAN+rVV10 within its structure type, after a rough relaxation in PBEsol. Its band edges against the vacuum are HSE06's, with r²SCAN's shift by spin–orbit coupling. A slightly strained common cell, relaxed in r²SCAN+rVV10, adds the dipole that joining makes. It stands for a twisted or incommensurate stack, on which the spacing and binding depend. The sheets' mixing of states and screening of each other are left out, as are excitons, and an alloy is one ordered cell. All is in VASP, without spin polarisation.", "check_against_measurements": {"summary": "No barrier for electrons was scored against a measurement in this family. Five between dichalcogenides of Mo, W or Pt were missed by 0.07 eV on average (Baranowski 2017, Li 2021, Catanzaro 2023, Zhao 2024, Zhang 2025). The one that was found for another sheet, from MoS₂ into BN, is converted from two measurements for holes that disagree (Xing 2020, Huberich 2026), and the calculation is 1.3 eV under their mean. The barrier for holes failed its check, mostly through doubtful measurements that it missed by up to 2.8 eV, as from WSe₂ into SnS₂ (Zribi 2019). It was 0.4 to 0.5 eV too small into BN from three dichalcogenides (Ulstrup 2019, Sushko 2020, Magorrian 2022), and 0.4 too large from MoSe₂ into PbI₂ (Xiao 2020). From WS₂ into GaS it is 0.97 eV, against 0.58 for stoichiometric GaS and 0.92 for a sulphur-poor film (Lu 2021). The least change below is a guess from those misses. No binding energy was checked.", "properties": {"barrier for electrons": {"bar": "unchecked", "least_change_taken_as_resolved": "0.6 eV"}}, "failed": {"barrier for holes": "an error in a change of 1.12 eV, against a bar of 0.35 and 1.07 for predicting no change, mostly through three doubtful measurements among nine"}}, "caution": "Some of these results are doubtful; see the notes after them.", "first": {"name": "phosphorene", "formula": "P", "structure_type": "puckered, like black phosphorus", "edges_against_the_facing_vacuum_eV": {"r2SCAN": {"valence": -5.189, "conduction": -4.121}, "HSE06": {"valence": -5.442, "conduction": -3.887}, "HSE06_with_spin_orbit_shift": {"valence": -5.441, "conduction": -3.887}}, "edges_in_this_cell's_zone": ["0.09 Å⁻¹ from Γ", "Γ"], "gap_eV": 1.554, "least_direct_gap_eV": 1.555, "vacuum_rise_from_far_to_facing_side_eV": 0.0, "before_relaxing": {"symbols": ["P", "P", "P", "P"], "cell": [[3.2956, 0.0, 0.0], [0.0, 4.5368, 0.0], [0.0, 0.0, 16.0972]], "positions": [[0.0, 0.362944, 9.0972], [1.6478, 1.905456, 9.0972], [1.6478, 2.631344, 7.0], [0.0, -0.362944, 7.0]]}, "relaxed": {"symbols": ["P", "P", "P", "P"], "cell": [[3.280529, 0.0, 0.0], [0.0, 4.582374, 0.0], [0.0, 0.0, 16.082284]], "positions": [[0.0, 0.414175, 9.082284], [1.640265, 1.877012, 9.082284], [1.640265, 2.705361, 7.0], [0.0, 4.168199, 7.0]]}}, "second": {"name": "MoSe2", "formula": "MoSe2", "structure_type": "trigonal prisms, like MoS₂", "edges_against_the_facing_vacuum_eV": {"r2SCAN": {"valence": -5.551, "conduction": -3.987}, "HSE06": {"valence": -5.744, "conduction": -3.84}, "HSE06_with_spin_orbit_shift": {"valence": -5.643, "conduction": -3.849}}, "edges_in_this_cell's_zone": ["K", "K"], "gap_eV": 1.795, "least_direct_gap_eV": 1.795, "vacuum_rise_from_far_to_facing_side_eV": 0.0, "before_relaxing": {"symbols": ["Se", "Mo", "Se"], "cell": [[3.3536, 0.0, 0.0], [-1.6768, 2.904303, 0.0], [0.0, 0.0, 17.349461]], "positions": [[-0.0, 1.936202, 7.0], [0.0, 0.0, 8.674731], [-0.0, 1.936202, 10.349461]]}, "relaxed": {"symbols": ["Se", "Mo", "Se"], "cell": [[3.307754, 0.0, 0.0], [-1.653877, 2.864599, 0.0], [0.0, 0.0, 17.318361]], "positions": [[-0.0, 1.909733, 7.0], [-0.0, 0.0, 8.65918], [-0.0, 1.909733, 10.318361]]}}, "alignment": "type I, with both carriers lowest in phosphorene", "barriers_from_first_into_second_eV": {"electron": 0.002, "hole": 0.238}, "stack": {"principal_strains": [[0.0178, 0.0074], [-0.0072, -0.0169]], "spacing_A": 3.481, "rigid_binding_meV_per_A2": 18.56, "rise_of_second_sheet_by_the_dipole_eV": -0.036, "before_relaxing": {"symbols": ["P", "P", "P", "P", "P", "P", "P", "P", "P", "P", "P", "P", "P", "P", "P", "P", "P", "P", "P", "P", "P", "P", "P", "P", "Se", "Mo", "Se", "Se", "Mo", "Se", "Se", "Mo", "Se", "Se", "Mo", "Se", "Se", "Mo", "Se", "Se", "Mo", "Se", "Se", "Mo", "Se", "Se", "Mo", "Se", "Se", "Mo", "Se", "Se", "Mo", "Se"], "cell": [[5.682593, 0.0, 0.0], [0.092491, 16.274156, 0.0], [0.0, 0.0, 22.748645]], "positions": [[4.20649, 13.316642, 9.082284], [4.456136, 11.094592, 9.082284], [5.138172, 10.604283, 7.0], [1.61484, 11.094593, 7.0], [2.296877, 10.604283, 9.082284], [2.546523, 8.382233, 9.082284], [3.22856, 7.891924, 7.0], [5.38782, 8.382233, 7.0], [0.387264, 7.891923, 9.082284], [0.63691, 5.669873, 9.082284], [1.318947, 5.179564, 7.0], [3.478207, 5.669874, 7.0], [4.160244, 5.179564, 9.082284], [4.409891, 2.957514, 9.082284], [5.091927, 2.467205, 7.0], [1.568594, 2.957514, 7.0], [2.250631, 2.467205, 9.082284], [2.500278, 0.245154, 9.082284], [3.274805, 16.029002, 7.0], [5.341575, 0.245155, 7.0], [0.43351, 16.029002, 9.082284], [0.683156, 13.806952, 9.082284], [1.365192, 13.316642, 7.0], [3.524453, 13.806952, 7.0], [4.172389, 13.189325, 15.748645], [3.234539, 14.816741, 14.089465], [4.172389, 13.189325, 12.430284], [1.321843, 11.561909, 15.748645], [0.383993, 13.189325, 14.089465], [1.321843, 11.561909, 12.430284], [4.15389, 9.934494, 15.748645], [3.21604, 11.56191, 14.089465], [4.15389, 9.934494, 12.430284], [1.303345, 8.307078, 15.748645], [0.365495, 9.934494, 14.089465], [1.303345, 8.307078, 12.430284], [4.135392, 6.679662, 15.748645], [3.197542, 8.307078, 14.089465], [4.135392, 6.679662, 12.430284], [1.284846, 5.052247, 15.748645], [0.346996, 6.679663, 14.089465], [1.284846, 5.052247, 12.430284], [4.116894, 3.424831, 15.748645], [3.179044, 5.052247, 14.089465], [4.116894, 3.424831, 12.430284], [1.266348, 1.797415, 15.748645], [0.328498, 3.424831, 14.089465], [1.266348, 1.797415, 12.430284], [4.098396, 0.17, 15.748645], [3.160546, 1.797416, 14.089465], [4.098396, 0.17, 12.430284], [1.340341, 14.816741, 15.748645], [0.31, 0.17, 14.089465], [1.340341, 14.816741, 12.430284]]}, "relaxed": {"symbols": ["P", "P", "P", "P", "P", "P", "P", "P", "P", "P", "P", "P", "P", "P", "P", "P", "P", "P", "P", "P", "P", "P", "P", "P", "Se", "Mo", "Se", "Se", "Mo", "Se", "Se", "Mo", "Se", "Se", "Mo", "Se", "Se", "Mo", "Se", "Se", "Mo", "Se", "Se", "Mo", "Se", "Se", "Mo", "Se", "Se", "Mo", "Se", "Se", "Mo", "Se"], "cell": [[5.682593, 0.0, 0.0], [0.092491, 16.274156, 0.0], [0.0, 0.0, 22.914174]], "positions": [[4.203812, 13.311117, 9.073276], [4.456271, 11.109368, 9.08518], [5.143601, 10.594555, 7.008419], [1.610015, 11.106775, 7.009785], [2.303117, 10.591758, 9.087164], [2.546856, 8.38998, 9.090439], [3.233107, 7.879619, 7.012146], [5.383307, 8.394964, 7.008577], [0.385327, 7.883332, 9.085678], [0.630592, 5.683369, 9.079875], [1.323513, 5.167297, 7.005391], [3.472333, 5.679828, 7.010997], [4.161199, 5.165843, 9.088196], [4.414567, 2.961921, 9.079613], [5.097858, 2.455388, 7.004404], [1.56494, 2.969436, 7.007987], [2.25704, 2.460342, 9.086185], [2.495759, 0.255977, 9.089601], [3.279343, 16.018306, 7.010046], [5.335951, 0.255492, 7.012142], [0.434507, 16.019373, 9.091936], [0.678607, 13.813704, 9.087862], [1.370101, 13.305272, 7.009112], [3.519609, 13.818813, 7.0], [4.172697, 13.187739, 15.913408], [3.233787, 14.819726, 14.239929], [4.176866, 13.186847, 12.573193], [1.322572, 11.561324, 15.913319], [0.383761, 13.191169, 14.241803], [1.319895, 11.565041, 12.562462], [4.155029, 9.933528, 15.913475], [3.212647, 11.560494, 14.239005], [4.15227, 9.928934, 12.564111], [1.30322, 8.306439, 15.913035], [0.362655, 9.937371, 14.238389], [1.307484, 8.307349, 12.569473], [4.136777, 6.679186, 15.914174], [3.1964, 8.307644, 14.241743], [4.136274, 6.681682, 12.562206], [1.284938, 5.05107, 15.913856], [0.344771, 6.679968, 14.238671], [1.289987, 5.048728, 12.56773], [4.117467, 3.424103, 15.913155], [3.177832, 5.056159, 14.241961], [4.115154, 3.428429, 12.571316], [1.267587, 1.796118, 15.913429], [0.326885, 3.424809, 14.239948], [1.263262, 1.792597, 12.564113], [4.098592, 0.169605, 15.913598], [3.157259, 1.797341, 14.23791], [4.102326, 0.169345, 12.561507], [1.341689, 14.816367, 15.914069], [0.307285, 0.171083, 14.241173], [1.342369, 14.818961, 12.567246]]}}, "notes_on_the_results": {"warnings": ["One barrier is too near zero for this method to settle the type of alignment."]}, "run_times": ["r²SCAN+rVV10 relaxation of a free sheet in VASP, on 10×7 k-points (4 atoms): 327 s on 16 vCPUs (Intel Xeon).", "r²SCAN and HSE06 bands of a free sheet in VASP, on 14×10 k-points (4 atoms): 232 s on 16 vCPUs (AMD EPYC).", "r²SCAN bands of a free sheet with spin–orbit coupling in VASP, on 42×30 k-points (4 atoms): 852 s on 16 vCPUs (AMD EPYC).", "r²SCAN+rVV10 relaxation of a free sheet in VASP, on 10×10 k-points (3 atoms): 293 s on 16 vCPUs (Intel Xeon).", "r²SCAN and HSE06 bands of a free sheet in VASP, on 18×18 k-points (3 atoms): 258 s on 16 vCPUs (Intel Xeon).", "r²SCAN bands of a free sheet with spin–orbit coupling in VASP, on 36×36 k-points (3 atoms): 449 s on 16 vCPUs (Intel Xeon).", "r²SCAN+rVV10 search for the stack's spacing in VASP, on 4×2 k-points (54 atoms): 1,751 s on 16 vCPUs (AMD EPYC).", "r²SCAN+rVV10 relaxation of the stack in VASP, on 4×2 k-points (54 atoms): 1,662 s on 16 vCPUs (AMD EPYC).", "r²SCAN+rVV10 energy and dipole of the stack in VASP, on 4×2 k-points (54 atoms): 932 s on 16 vCPUs (AMD EPYC).", "r²SCAN+rVV10 energy and dipole of the stack's lower sheet in VASP, on 4×2 k-points (24 atoms): 349 s on 16 vCPUs (AMD EPYC).", "r²SCAN+rVV10 energy and dipole of the stack's upper sheet in VASP, on 4×2 k-points (30 atoms): 623 s on 16 vCPUs (AMD EPYC)."]}